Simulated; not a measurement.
{"formula": "AgCuS", "space_group": "Pnma", "property": "point defect", "of": {"defect": "Sm on Ag's site"}, "method": {"name": "DD-RSH-CAM supercell at one k-point, with the atoms held where r²SCAN left them after a search in PBEsol, and corrected for its size, with the 4f electrons of Sm held in the core, as many as Sm³⁺ has", "program": "VASP 6.6.1, with our DFT code for the band gap and the permittivities, and pydefect 0.10.1 for the correction", "known_error": "This sort of defect wasn't checked systematically, but donors' levels deeper than 0.1 eV were 0.4 eV from measured ones on average, and anion vacancies' 0.2 eV; any level at which the 4f shell of Sm gains or loses an electron is missing, and so is any charge that needs one."}, "notes": ["Charges from +2 to 0 were calculated, in a supercell of 48 atoms whose images lie 10.3 Å apart. There, at one mean-value k-point, away from Γ, VASP relaxed twelve defect structures with PBEsol, and then, with r²SCAN, the best at each charge that the defect held. A relaxation stops, often at its first step in the second functional, once it is predicted to gain under 4 meV more in the first or 8 meV in the second, and that gain is counted. One that runs out of steps may have up to 50 meV left. The size correction (after Kumagai and Oba) uses a static permittivity of 12 to 22 by axis. Of two sites it is on the one that is lowest at a charge of +2, by 0.00 eV in PBEsol. Its other charges were started only there, and on another site its levels may differ.", "Only the nearest neighbours are listed, so longer bonds may be left out.", "The remaining notes are on the crystal's structure and ground state.", "A measured crystal that otherwise matches it is reported with a distortion to a lower symmetry, which the calculated one lacks.", "r²SCAN puts Cu's and Ag's filled d levels too high, so such a compound's gap is typically 0.6 to 1.1 eV too narrow, and can close."], "caution": "Some of these results are doubtful; see the notes after them.", "structure": {"cell": {"a": 8.156, "b": 3.98, "c": 6.577}, "sites": [["Ag", "4c", 0.0127, 0.25, 0.1787], ["Cu", "4c", 0.24, 0.25, 0.8015], ["S", "4c", 0.2268, 0.25, 0.4519]], "relaxed_in": "r²SCAN", "starting_structure": "a measured one from the Crystallography Open Database"}, "values": {"host_band_gap_eV": 1.35, "stable_charges": [2, 1, 0], "further_charges_may_be_stable": true, "transition_levels": [{"charges": "+2/+1", "above_valence_band_eV": null, "below_conduction_band_eV": null}, {"charges": "+1/0", "above_valence_band_eV": null, "below_conduction_band_eV": null}]}, "ground_state": {"method": "r²SCAN", "program": "our DFT code", "energy_above_hull_meV_per_atom": 17, "magnetic_order": "none"}, "notes_on_the_results": {"notes": ["VASP then ran DD-RSH-CAM on three of the defect's structures and on the perfect cell, with the atoms held. Those are the states that were stable in r²SCAN or might become so, and the hybrid hasn't tested any other charge. The valence-band top is the perfect cell's highest level, moved by r²SCAN's step from its k-point to the true top, and the gap of 1.3 eV is DD-RSH-CAM's by our DFT code. DD-RSH-CAM's share of exact exchange falls from 100% at short range to 10% at long range, which is the inverse of the crystal's electronic permittivity, and is half way between at 0.4 Å. In our tests DD-RSH-CAM gives Cu₂O its measured gap, but makes those of CuCl, CuBr and CuI 0.5 to 0.8 eV too wide.", "A carrier that is widely spread in r²SCAN isn't shown to be localised in the hybrid. In so small a cell its exchange with itself and the size correction then make its level too deep, so that isn't settled.", "As the Fermi level rises through the gap, the defect's charge goes from +2 to +1, then 0. (+2/+1) isn't settled, and came out 0.96 eV above the valence-band top and 0.39 eV below the conduction-band bottom. (+1/0) isn't settled, and came out 1.08 eV above the valence-band top and 0.27 eV below the conduction-band bottom. No negative state was found to be stable in the gap.", "Counting from the valence-band top, the study from r²SCAN's energies, in HSE06's gap of 1.2 eV, has (+2/+1) at 0.71 eV; (+1/0) at 0.96 eV. That puts (+2/+1) 0.51 eV and (+1/0) 0.26 eV below HSE06's conduction-band bottom.", "At a charge of +2, it has 4 S at 2.69 to 2.87 Å and 5 Cu at 2.98 to 3.21 Å, where Ag had 2 S at 2.50 Å and 5 Cu at 2.87 to 3.10 Å, and lies 0.4 Å off the site. At a charge of +1, with one unpaired electron, it has 4 S at 2.71 to 2.87 Å, 5 Cu at 2.97 to 3.20 Å and 2 Ag at 3.26 to 3.31 Å, where Ag had 2 S at 2.50 Å, 5 Cu at 2.87 to 3.10 Å and 2 Ag at 3.09 Å, and lies 0.4 Å off the site. At a charge of 0, it has 4 S at 2.72 to 2.82 Å, 4 Cu at 2.95 to 3.26 Å and 2 Ag at 3.29 Å, where Ag had 2 S at 2.50 Å, 4 Cu at 2.87 to 2.95 Å and 2 Ag at 3.09 Å, and lies 0.5 Å off the site, and one Cu atom has moved 0.8 Å away from the defect's site.", "The 4f electrons of Sm are held in the core, so any band edge, level or trapping that they would bring is left out. No run was made at a negative charge, since the search stops where PBEsol shows no level of the defect's own for more electrons, so such a state isn't ruled out.", "The remaining notes are on the crystal's structure and ground state.", "The crystal's relaxation began in space group Pmc2_1 with 12 atoms in the primitive cell, and ended within 0.03 Å of the higher symmetry of space group Pnma."]}, "run_times": {"this_property": ["Our DFT code, r²SCAN DFPT permittivity and Born charges with their ground state (12 atoms, 200 k-points, further k-points of its own for the field's response): 61 s on 16 vCPUs (AMD EPYC).", "Our DFT code, RPA@r²SCAN dielectric matrix at one q-point with its ground state (12 atoms, 2 k-points, 891 empty bands, 150 eV screening cutoff): 21 s on 16 vCPUs (AMD EPYC).", "Our DFT code, DD-RSH-CAM single point (12 atoms, 72 k-points): 2.0 min on 16 vCPUs (AMD EPYC).", "Our DFT code, DD-RSH-CAM's screened stand-in single point with band energies (12 atoms, 72 k-points, bands at 2 k-points): 2.5 min on 16 vCPUs (AMD EPYC).", "Our DFT code, r²SCAN single point, 2 runs (12 atoms): 11 s (54 k-points) and 27 s (200 k-points) on 4 vCPUs (AMD EPYC).", "Our DFT code, HSE06 single point with band energies (12 atoms, 72 k-points, bands at 2 k-points): 1.9 min on 16 vCPUs (AMD EPYC).", "Our DFT code, r²SCAN single point with band energies (12 atoms, 108 k-points, bands at 4 k-points): 17 s on 4 vCPUs (AMD EPYC).", "Our DFT code, r²SCAN DFPT Γ-point phonons, permittivity and Born charges with their ground state (12 atoms, 200 k-points, further k-points of its own for the field's response): 2.9 min on 16 vCPUs (AMD EPYC).", "pydefect, finite-size charge corrections, 11 runs: 2 to 3 s each on 4 vCPUs, summing to 24 s.", "Its runs, timed or not, include those on the perfect crystal, and the semilocal search for the defect's structures."]}}